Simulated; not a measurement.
{"formula": "BiPO4", "space_group": "P2_1/m", "property": "infrared spectrum", "method": {"name": "r²SCAN, from the harmonic vibrations at Γ and the Born charges", "program": "dft", "known_error": "In our tests of r²SCAN on 200 measured infrared and Raman lines of 41 crystals, half of the frequencies were within 1.6% and nine in ten within 7%, soft ones worst, but no intensity was compared with a measurement."}, "notes": ["By symmetry, the optical modes are 11Ag + 7Bg, seen in Raman spectra alone; and 6Au + 9Bu, seen in infrared spectra alone.", "The lines are at their harmonic, transverse frequencies. Stability away from Γ wasn't calculated. Intensities are areas, averaged over directions and for a mole of the formula as it's written. A relative one has the largest as 100, and is null where symmetry forbids the line. Brackets give the direction of the field that is absorbed. Only the main shares of the kinetic energy are given. A line with no motion named may still stretch bonds.", "The values leave out spin–orbit coupling.", "The remaining notes are on the crystal's structure and ground state.", "With spin–orbit coupling a gap in r²SCAN is usually too narrow, so it needn't be nearer the real one than the gap without."], "caution": "Some of these results are doubtful; see the notes after them.", "values": {"infrared_active_lines": 15, "strongest_line_cm-1": 956, "its_intensity_km_per_mol": 1404, "total_intensity_km_per_mol": 6016, "highest_polar_longitudinal_frequency_cm-1": 1164, "lines": [{"frequency_cm-1": 51, "symmetry": "Ag", "relative_intensity": null, "raman_active": true, "kinetic_energy": "Bi 70%, O 20%"}, {"frequency_cm-1": 70, "symmetry": "Ag", "relative_intensity": null, "raman_active": true, "kinetic_energy": "Bi 97%"}, {"frequency_cm-1": 96, "symmetry": "Bg", "relative_intensity": null, "raman_active": true, "kinetic_energy": "Bi 87%"}, {"frequency_cm-1": 103, "symmetry": "Au (∥ b)", "relative_intensity": 33, "raman_active": false, "kinetic_energy": "O 50%, Bi 30%, P 20%", "motion": "shifts PO₄ groups"}, {"frequency_cm-1": 133, "symmetry": "Ag", "relative_intensity": null, "raman_active": true, "kinetic_energy": "O 72%, Bi 16%"}, {"frequency_cm-1": 143, "symmetry": "Bg", "relative_intensity": null, "raman_active": true, "kinetic_energy": "O 79%, P 15%"}, {"frequency_cm-1": 145, "symmetry": "Bu (⊥ b)", "relative_intensity": 48, "raman_active": false, "kinetic_energy": "O 61%, Bi 27%", "motion": "shifts PO₄ groups"}, {"frequency_cm-1": 157, "symmetry": "Bg", "relative_intensity": null, "raman_active": true, "kinetic_energy": "O 87%", "motion": "turns PO₄ groups"}, {"frequency_cm-1": 163, "symmetry": "Bu (⊥ b)", "relative_intensity": 3, "raman_active": false, "kinetic_energy": "O 74%, Bi 17%"}, {"frequency_cm-1": 175, "symmetry": "Ag", "relative_intensity": null, "raman_active": true, "kinetic_energy": "O 76%, P 23%", "motion": "shifts PO₄ groups"}, {"frequency_cm-1": 177, "symmetry": "Au (∥ b)", "relative_intensity": 2, "raman_active": false, "kinetic_energy": "O 100%", "motion": "turns PO₄ groups"}, {"frequency_cm-1": 206, "symmetry": "Au (∥ b)", "relative_intensity": 0, "raman_active": false, "kinetic_energy": "O 98%", "motion": "turns PO₄ groups"}, {"frequency_cm-1": 230, "symmetry": "Ag", "relative_intensity": null, "raman_active": true, "kinetic_energy": "O 76%", "motion": "turns PO₄ groups"}, {"frequency_cm-1": 233, "symmetry": "Bu (⊥ b)", "relative_intensity": 19, "raman_active": false, "kinetic_energy": "O 71%, Bi 17%"}, {"frequency_cm-1": 237, "symmetry": "Bg", "relative_intensity": null, "raman_active": true, "kinetic_energy": "O 87%", "motion": "turns PO₄ groups"}, {"frequency_cm-1": 334, "symmetry": "Au (∥ b)", "relative_intensity": 0, "raman_active": false, "kinetic_energy": "O 100%", "motion": "bends PO₄ groups"}, {"frequency_cm-1": 345, "symmetry": "Bg", "relative_intensity": null, "raman_active": true, "kinetic_energy": "O 100%", "motion": "bends PO₄ groups"}, {"frequency_cm-1": 478, "symmetry": "Ag", "relative_intensity": null, "raman_active": true, "kinetic_energy": "O 98%", "motion": "bends PO₄ groups"}, {"frequency_cm-1": 484, "symmetry": "Bu (⊥ b)", "relative_intensity": 4, "raman_active": false, "kinetic_energy": "O 94%", "motion": "bends PO₄ groups"}, {"frequency_cm-1": 507, "symmetry": "Au (∥ b)", "relative_intensity": 5, "raman_active": false, "kinetic_energy": "O 73%, P 27%", "motion": "bends PO₄ groups"}, {"frequency_cm-1": 537, "symmetry": "Ag", "relative_intensity": null, "raman_active": true, "kinetic_energy": "O 72%, P 28%", "motion": "bends PO₄ groups"}, {"frequency_cm-1": 537, "symmetry": "Bu (⊥ b)", "relative_intensity": 8, "raman_active": false, "kinetic_energy": "O 76%, P 24%", "motion": "bends PO₄ groups"}, {"frequency_cm-1": 551, "symmetry": "Bg", "relative_intensity": null, "raman_active": true, "kinetic_energy": "O 77%, P 22%", "motion": "bends PO₄ groups"}, {"frequency_cm-1": 603, "symmetry": "Ag", "relative_intensity": null, "raman_active": true, "kinetic_energy": "O 65%, P 34%", "motion": "bends PO₄ groups"}, {"frequency_cm-1": 604, "symmetry": "Bu (⊥ b)", "relative_intensity": 31, "raman_active": false, "kinetic_energy": "O 64%, P 35%", "motion": "bends PO₄ groups"}, {"frequency_cm-1": 956, "symmetry": "Au (∥ b)", "relative_intensity": 100, "raman_active": false, "kinetic_energy": "O 58%, P 42%", "motion": "stretches P–O antisymmetrically"}, {"frequency_cm-1": 957, "symmetry": "Bu (⊥ b)", "relative_intensity": 11, "raman_active": false, "kinetic_energy": "O 98%", "motion": "stretches P–O symmetrically"}, {"frequency_cm-1": 965, "symmetry": "Ag", "relative_intensity": null, "raman_active": true, "kinetic_energy": "O 93%", "motion": "stretches P–O"}, {"frequency_cm-1": 980, "symmetry": "Bg", "relative_intensity": null, "raman_active": true, "kinetic_energy": "O 56%, P 43%", "motion": "stretches P–O antisymmetrically"}, {"frequency_cm-1": 989, "symmetry": "Ag", "relative_intensity": null, "raman_active": true, "kinetic_energy": "O 67%, P 33%", "motion": "stretches P–O antisymmetrically"}, {"frequency_cm-1": 999, "symmetry": "Bu (⊥ b)", "relative_intensity": 75, "raman_active": false, "kinetic_energy": "O 62%, P 38%", "motion": "stretches P–O antisymmetrically"}, {"frequency_cm-1": 1050, "symmetry": "Ag", "relative_intensity": null, "raman_active": true, "kinetic_energy": "O 60%, P 40%", "motion": "stretches P–O antisymmetrically"}, {"frequency_cm-1": 1065, "symmetry": "Bu (⊥ b)", "relative_intensity": 88, "raman_active": false, "kinetic_energy": "O 59%, P 41%", "motion": "stretches P–O antisymmetrically"}]}, "structure": {"cell": {"a": 4.729, "b": 7.104, "c": 4.883, "beta": 96.69}, "sites": [["Bi", "2e", 0.1628, 0.25, 0.1396], ["P", "2e", 0.6934, 0.25, 0.6258], ["O", "2e", 0.3676, 0.25, 0.6048], ["O", "2e", 0.764, 0.25, 0.3238], ["O", "4f", 0.174, 0.5801, 0.2095]], "relaxed_in": "r²SCAN", "starting_structure": "a measured one from the Crystallography Open Database"}, "ground_state": {"method": "r²SCAN", "program": "dft", "energy_above_hull_meV_per_atom": 0, "magnetic_order": "none"}, "notes_on_the_results": {"notes": ["The second strongest line, at 1065 cm⁻¹, is 88% as strong as the strongest, so a small error could make them change places.", "The Born charges, as means over directions and each element's atoms, are 4.77 for Bi, 3.88 for P and −2.16 for O.", "The remaining notes are on the crystal's structure and ground state.", "Without spin–orbit coupling, a wide gap in r²SCAN of an oxide of Bi is typically within about 10% of the measured edge of absorption."]}, "run_times": {"this_property": ["r²SCAN DFPT Γ-point phonons, permittivity and Born charges with their ground state (12 atoms, 60 k-points, 60-point k-mesh for the density and further k-points of its own for the field's response): 22 s on 16 vCPUs (AMD EPYC)."]}}